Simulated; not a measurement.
{"fragment": "Al(CH3CH(CH2)CH3)F2", "formula": "AlC4H9F2", "abbreviations": {"CH3CH(CH2)CH3": "isobutyl, C4H9"}, "face": "Al₃Ti(110)", "about": "Part of a network of reactions for the thermal atomic layer deposition of Al3Ti on itself. The slab was cut from the crystal at rev-vdW-DF2's lattice (a = 3.833, c = 8.610 Å), and is 8.1 Å thick, with its lowest 57% of atoms held and Al outermost. In rev-vdW-DF2 it had the lowest surface energy of 23 endings of 9 low-index faces that aren't polar, each in its smallest cell, at chemical potentials midway between those of the film's equilibria with its two neighbouring solids. In rev-vdW-DF2's tests of this slab with Cl, CO and an adatom, a finer k-mesh than the energies' moved an energy of adsorption by up to 0.03 eV (1.9%), a wider cell (where the site was the same) by 0.007 eV (0.5%), and more held layers by 0.07 eV (4.5%), where the percentages are of those energies' mean size.", "method": "Plane-wave PAW DFT. rev-vdW-DF2 made the structures and vibrations, from starts that learned potentials proposed, and r²SCAN+rVV10, optB88-vdW and RPBE are single points on those structures. optB88-vdW is close kin to rev-vdW-DF2, so their agreement shows little, and RPBE has no dispersion, so it binds large fragments too weakly. A star marks what is adsorbed. Each fragment is alone in its cell on a clean face, where a film that grows is crowded and rough. Energies are electronic, with no zero-point energy unless they say so. The slab is Al66Ti18, with its lowest 48 atoms held, in a cell of 1.40 nm² by 27.5 Å, with a dipole correction. Its k-mesh is 2×2 shifted for structures and 3×3 shifted for energies, which are extrapolated from a Gaussian smearing of 0.2 eV. Each energy had a search for lower electronic states. rev-vdW-DF2's also tested for a magnet, and the other methods have spin only where it found one. Free molecules and solids were relaxed in rev-vdW-DF2 too, in cells and meshes of their own, and each method has one cutoff for them and the slab. Atoms count as bonded within 1.22 times the sum of their covalent radii plus 0.1 Å, and hollows of different stacking aren't told apart. Wavenumbers are with the slab held still, so by the reduced mass the stretch of a bond to one of its atoms is too low, by up to about half where that atom is much the lighter.", "search": "The learned potential PET-MAD relaxed 112 starts, which were made by docking it at random sites. It then tried 96 changes to the lowest. Another learned potential relaxed 144 more starts. DFT relaxed 5 of the proposed structures.", "known_errors": ["Against 9 binding energies of H, O and small molecules on Ru, Rh and Ir, derived from measurements, the mean absolute error was 0.33 eV (29% of the mean size) in rev-vdW-DF2, 0.49 (43%) in r²SCAN+rVV10, 0.33 (29%) in optB88-vdW and 0.29 (25%) in RPBE. In rev-vdW-DF2, all of them were too strong. RPBE's error is mostly that of NH₃ and two alkanes, which it binds too weakly or not at all. In rev-vdW-DF2, 7 differences between them of over 0.2 eV (0.61 on average) were 25% off, and 100% had the right sign. So rev-vdW-DF2 missed our pass mark (0.2 eV and 25%, with differences under 50% off and 85% right in sign). Trends between faces are barely tested. No measured case had a halogen, a precursor or a large ligand, or was on Mo or a compound.", "In all 26 whole reactions that were checked against tabulated enthalpies (of metal halides, carbonyls and RuO₄), all four methods put the way from the gaseous precursor to the film too far uphill, by a mean 1.6 to 1.9 eV a molecule (47% to 57% of the mean size). Their spread doesn't show this error, and how it's shared among the steps is unknown.", "A random 75 early fragments were searched again, about three times as hard and from another seed. In rev-vdW-DF2 that found a state over 0.1 eV lower (3% of a mean formation energy) in 6 of them, by at most 0.8 eV. The larger ones among them had had about 50 to 65 starts on PET-MAD, where later ones have 112."], "adsorption_energy_eV": {"reaction": "Al(CH3CH(CH2)CH3)F2(g) → Al(CH3CH(CH2)CH3)F2*", "rev-vdW-DF2": -1.99, "r²SCAN+rVV10": -2.22, "optB88-vdW": -2.05, "RPBE": -1.07, "range": "1.15 eV, 63% of their mean size (0.23 eV without RPBE)", "signs": "agree"}, "formation_energy_eV": {"reaction": "Al(solid) + 4 CH4(g) + 2 HF(g) → Al(CH3CH(CH2)CH3)F2* + 4.5 H2(g)", "rev-vdW-DF2": -2.12, "r²SCAN+rVV10": -2.06, "optB88-vdW": -2.46, "RPBE": -0.46, "range": "2.00 eV, 113% of their mean size (0.40 eV without RPBE)", "signs": "agree"}, "desorption": {"about": "Whole, by detailed balance with an ideal gas, assuming that every collision sticks with no barrier, on 15 sites a nm². It may react sooner. The adsorbate's atoms vibrate harmonically on a rigid slab, with imaginary modes and those under 50 cm⁻¹ raised to that, which understates the entropy of what is loosely bound.", "°C": [200, 300, 400], "rev-vdW-DF2_zero_point_change_on_adsorbing_eV": -0.01, "free_energy_of_adsorption_at_10_Pa_eV": {"rev-vdW-DF2": [-0.61, -0.32, -0.04], "r²SCAN+rVV10": [-0.83, -0.55, -0.27], "optB88-vdW": [-0.66, -0.38, -0.1], "RPBE": [0.32, 0.6, 0.88]}, "log10_rate_constant_per_s": {"rev-vdW-DF2": [-2.6, 1.0, 3.5], "r²SCAN+rVV10": [-5.0, -1.0, 1.8], "optB88-vdW": [-3.2, 0.5, 3.1], "RPBE": [7.3, 9.1, 10.4], "range": [12.3, 10.1, 8.6], "range_without_RPBE": [2.4, 2.0, 1.7]}}, "in_rev-vdW-DF2": {"bonded": "Al to 4 Al and 1 Ti; F to 1 Al (×2)", "bonds_to_the_slab_Å": {"Al1–Ti(s)": [2.85], "Al1–Al(s)": [2.85, 2.87, 3.06, 3.09], "F15–Al(s)": [1.88], "F16–Al(s)": [1.89]}, "own_bonds_Å": {"Al1–C2": 1.98, "C2–C5": 1.54, "C5–C7": 1.53, "C5–C11": 1.53, "Al1–F15": 1.87, "Al1–F16": 1.87}, "bader_charge_e": -1.04, "bader_charges_e": {"Al1": 1.65, "C2": -0.66, "C5": 0.08, "C7": 0.03, "C11": 0.02, "F15": -0.97, "F16": -0.97}, "work_function_eV": {"clean": 4.3, "with_it": 4.42}, "d_band_centre_of_the_bonded_atoms_when_clean_eV": 1.23, "largest_move_of_a_slab_atom_Å": 0.15, "wavenumbers_cm-1": "30 48 75 82 99 116 150 172 189 213 236 265 306 316 358 378 416 439 448 623 638 804 890 931 936 994 1050 1142 1159 1180 1294 1300 1346 1364 1383 1420 1435 1445 1448 2806 2873 2904 2913 2922 2962 2986 2993 2994", "poses_and_their_eV_above_it_on_the_structures_mesh": [["Al to 4 Al and 1 Ti; F to 1 Al (×2)", 0.0], ["Al to 2 Al and 1 Ti; F to 1 Al (×2)", 0.04], ["Al to 2 Al and 1 Ti; F to 1 Al (×2)", 0.16]], "structure_Å": "Al1 0.00 0.00 1.56; C2 1.24 0.19 3.09; H3 1.57 1.24 3.07; H4 0.63 0.09 4.01; C5 2.46 -0.74 3.17; H6 2.96 -0.74 2.18; C7 3.49 -0.23 4.19; H8 4.38 -0.89 4.22; H9 3.83 0.78 3.94; H10 3.05 -0.20 5.20; C11 2.05 -2.18 3.50; H12 1.33 -2.58 2.76; H13 2.91 -2.85 3.51; H14 1.56 -2.22 4.48; F15 -1.20 1.40 1.87; F16 -1.16 -1.43 1.89; Ti(s) 0.15 -0.02 -1.29; Al(s) -1.28 -2.14 0.14; Al(s) 1.51 2.11 -0.06; Al(s) 1.50 -2.15 -0.08; Al(s) -1.28 2.11 0.12"}, "run_times": ["a search for a fragment's poses with the learned potential PET-MAD (100 atoms): 1,028 s on 16 vCPUs (Intel Xeon).", "relaxations with a learned potential, and not DFT (100 atoms): 36 s on one shared H100.", "rev-vdW-DF2 relaxation of a slab, 6 runs (84 to 100 atoms): 22 to 814 s each on 16 vCPUs (AMD EPYC, Intel Xeon).", "rev-vdW-DF2 single point on a slab, with a search for lower electronic states, 4 runs (84 to 100 atoms): 15 to 449 s each on 16 vCPUs (AMD EPYC, Intel Xeon).", "r²SCAN+rVV10 single point on a slab, with a search for lower electronic states, 2 runs (84 to 100 atoms): 85 to 208 s each on 16 vCPUs (AMD EPYC, Intel Xeon).", "optB88-vdW single point on a slab, with a search for lower electronic states, 2 runs (84 to 100 atoms): 29 to 44 s each on 16 vCPUs (AMD EPYC).", "RPBE single point on a slab, with a search for lower electronic states, 2 runs (84 to 100 atoms): 21 to 31 s each on 16 vCPUs (AMD EPYC).", "rev-vdW-DF2 force constants of an adsorbate by finite differences in the DFT code, 3 runs (100 atoms): 389 to 1,151 s each on 16 vCPUs (AMD EPYC, Intel Xeon)."]}